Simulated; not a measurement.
{"formula": "CdBeS2", "space_group": "Pna2_1", "property": "point defect", "of": {"defect": "interstitial S"}, "method": {"name": "r²SCAN supercell at one k-point, searched from several starting structures in PBEsol, corrected for its size, and set against HSE06's band edges", "program": "VASP 6.6.1, with our DFT code for the band edges and the permittivity, and pydefect 0.10.1 for the correction"}, "notes": ["Charges from +2 to −2 were calculated, in a supercell of 64 atoms whose images lie 11.8 Å apart. There, at one mean-value k-point, away from Γ, VASP relaxed 16 defect structures with PBEsol, and then, with r²SCAN, the best at each charge that the defect held. A relaxation stops, often at its first step in the second functional, once it is predicted to gain under 4 meV more in the first or 8 meV in the second, and that gain is counted. One that runs out of steps may have up to 50 meV left. The size correction (after Kumagai and Oba) uses a static permittivity of 8.5 to 9.1 by axis.", "The remaining notes are on the crystal's structure and ground state.", "The gap in r²SCAN is typically 20 to 30% too narrow, by our tests."], "caution": "Some of these results are doubtful; see the notes after them.", "structure": {"cell": {"a": 6.443, "b": 7.657, "c": 6.196}, "sites": [["Cd", "4a", 0.0892, 0.1223, 0], ["Be", "4a", 0.0707, 0.6257, 0.0008], ["S", "4a", 0.0502, 0.596, 0.6592], ["S", "4a", 0.1111, 0.1543, 0.5927]], "relaxed_in": "r²SCAN", "starting_structure": "a calculated one from the Alexandria database"}, "values": {"host_band_gap_eV": 3.6, "stable_charges": [2, 1, 0, -2], "transition_levels": [{"charges": "+2/+1", "above_valence_band_eV": 0.47, "below_conduction_band_eV": 3.13}, {"charges": "+1/0", "above_valence_band_eV": 0.74, "below_conduction_band_eV": 2.86}, {"charges": "0/-2", "above_valence_band_eV": 3.23, "below_conduction_band_eV": 0.37}], "formation_energy_with_fermi_level_at_valence_band_top_eV": {"+2": 0.91, "+1": 1.37, "0": 2.11, "-1": 5.82, "-2": 8.56}, "formation_energy_with_fermi_level_in_mid_gap_eV": 2.11, "growth_for_these_energies": {"favours_the_defect": "most", "chemical_potentials_from_elements_at_0_K_eV": {"S": 0.0}, "in_equilibrium_with": ["the phases into which the crystal would decompose, in its place", "elemental S"]}, "opposite_growth": {"chemical_potentials_from_elements_at_0_K_eV": {"S": -1.62}, "in_equilibrium_with": ["the phases into which the crystal would decompose, in its place", "elemental Cd", "solid CdS from the Materials Project"], "adds_to_formation_energy_eV": 1.62}, "unpaired_electrons": {"+2": 0, "+1": 1, "0": 0, "-2": 0}, "capture_of_a_carrier": {"charge_before": -2, "captures": "hole", "zero_phonon_line_eV": 2.74, "relaxation_energy_eV": 0.76, "mean_phonon_energy_meV": 33, "huang_rhys_factor": 23.1, "classical_barrier_to_nonradiative_capture_eV": 1.3, "emission_peak_if_radiative_eV": 1.98, "emission_width_at_300_K_eV": 0.49}}, "ground_state": {"method": "r²SCAN", "program": "our DFT code", "energy_above_hull_meV_per_atom": 31, "magnetic_order": "none"}, "notes_on_the_results": {"notes": ["Aligned by the mean electrostatic potential, HSE06's valence-band top lies 0.41 eV below r²SCAN's, and its conduction-band bottom 0.13 eV above r²SCAN's, whose gap is 3.05 eV with the supercell's settings. Unless it is said below, a deep level stays put while those edges move, so its depth changes by that edge's shift.", "The level (0/−2) takes more than one electron at once (negative U), and there the charge −1 lies 0.49 eV higher.", "At a charge of −2, it has 1 Be at 2.05 Å and 2 Cd at 2.39 to 2.47 Å, and one S atom has moved 1.3 Å away from it. At a charge of 0, it has 1 Be at 1.99 Å and 1 S at 2.06 Å, and one S atom has moved 0.9 Å away from it. At a charge of +1, with one unpaired electron and 66% of the atoms' spin on two S, it has 1 S at 1.99 Å and 1 Be at 2.05 Å, and one S atom has moved 1.0 Å away from it. At a charge of +2, it has 2 S at 2.10 Å, and one S atom has moved 0.7 Å off its site.", "These energies put the crystal 31 meV per atom above its competing phases of other formulas, so it is taken as level with them, which narrows the chemical potentials' range or fixes them.", "At a charge of −2 the defect can capture a hole from the valence-band top, which frees 2.74 eV. The atoms then move, by 3.8 amu^½ Å in mass-weighted distance, and give 0.76 eV to phonons, so the emission peaks at 1.98 eV. Of that relaxation, 0.11 eV is the correction for the cell's size, mostly for the ions' polarisation beyond it. The motion and its forces are only those within the cell. By the forces that set off that motion, the phonons' mean energy is 33 meV, and so the Huang–Rhys factor is 23. That makes the band 0.37 eV wide at half its height in the cold, and 0.49 eV at 300 K. The two states' parabolas cross 1.3 eV up, which is the classical barrier to capture without light. Any error in HSE06's gap passes into these energies. This capture is at the level (−1/−2), 2.74 eV above the valence-band top and 0.86 eV below the conduction-band bottom. That isn't among the levels above, since the state at a charge of −1 misses being stable by 0.49 eV where it comes nearest. In that state, with one unpaired electron and 71% of the atoms' spin on two S, it has 1 Be at 2.11 Å, 2 Cd at 2.42 to 2.67 Å and 1 S at 2.47 Å, and one S atom has moved 1.1 Å away from it. Stiff modes rule the phonons' mean energy, so the Huang–Rhys factor is a lower bound. In our tests in GaN, this method's emission peaks were 0.15 to 0.9 eV too low.", "Each charge's spin was chosen at a k-point that splits degenerate levels, and in PBEsol unless another came close there, so a higher one may be the true one. Only its likeliest places were calculated, so a lower one may have been missed. Only the nearest neighbours are listed, so longer bonds may be left out. HSE06 often makes so wide a gap too narrow, by a few tenths of an eV or, in the widest, by over 2 eV, so levels may lie further from one edge or both than is given, and one just inside the true gap may be missed. The edges' error also passes into the formation energies of charged states, and of those with a shallow or localised carrier."], "on_the_method": {"known_error": "This sort of defect wasn't checked systematically, but donors' levels deeper than 0.1 eV were 0.4 eV from measured ones on average, and anion vacancies' 0.6 eV; formation energies were 0.5 eV off for Schottky and Frenkel pairs, nearly all in halides, and a like calculation of neutral oxygen vacancies was 0.8 eV off."}}, "run_times": {"this_property": ["Our DFT code, r²SCAN single point (16 atoms, 36 k-points): 12 s on 4 vCPUs (AMD EPYC).", "Our DFT code, HSE06 single point (16 atoms, 3×3×3 k-mesh): 41 s on 16 vCPUs (AMD EPYC).", "Our DFT code, r²SCAN single point with band energies (16 atoms, 64 k-points, bands at 4 k-points): 17 s on 4 vCPUs (AMD EPYC).", "Our DFT code, r²SCAN DFPT Γ-point phonons, permittivity and Born charges with their ground state (16 atoms, 36 k-points, further k-points of its own for the field's response): 2.8 min on 4 vCPUs (Intel Xeon 6975P-C).", "pydefect, finite-size charge corrections, 24 runs: 2 to 4 s each on 4 vCPUs, summing to 57 s.", "Its runs, timed or not, include those on the perfect crystal, and any on an element, but not those behind its hull of competing phases."]}}